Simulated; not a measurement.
{"formula": "FrBiCdCl6", "space_group": "P312", "property": "electric field gradients and quadrupole couplings", "method": {"name": "r²SCAN+rVV10", "program": "dft", "known_error": "In our tests on 74 crystals, 83 quadrupole couplings of various elements lay typically 10% from the measured ones, and within 25% four times in five, though small ones can be far off."}, "notes": ["The gradients are for atoms at rest. Vzz is the tensor's principal value of largest size. A coupling is the size of eQVzz/h, for the isotope's tabulated quadrupole moment Q (Stone, IAEA, INDC(NDS)-0833, 2021, and for Bi arXiv:2503.19488). The gradients are calculated with harder PAW data than usual, which can change the gradients at elements other than Bi by about a tenth.", "Spin–orbit coupling is left out, which can move the gradients at and beside Bi. In our tests it moved some heavy elements' by next to nothing, and Bi's in Bi₂Se₃ by over half.", "The remaining notes are on the crystal's structure and ground state.", "Nearly all the compounds of Fr from which the hull is built are copies of like elements' compounds, so a missing competing phase is likelier than usual.", "Without spin–orbit coupling, the gap in r²SCAN+rVV10 of a compound of Pb, Bi or Po can be far wider than the real one, as it is in PbTe and Bi₂Te₃.", "With spin–orbit coupling a gap in r²SCAN+rVV10 is usually too narrow, so it needn't be nearer the real one than the gap without."], "values": {"sites": {"Fr": {"Vzz_1e21_V_per_m2": -11.7, "asymmetry": 0.0}, "Bi": {"Vzz_1e21_V_per_m2": 0.74, "asymmetry": 0.0, "Vzz_axis": "along c", "isotope": "209Bi", "quadrupole_coupling_size_MHz": 7.59, "highest_NQR_line_MHz": 1.27}, "Cd": {"Vzz_1e21_V_per_m2": -0.43, "asymmetry": 0.0}, "Cl": {"Vzz_1e21_V_per_m2": -8.11, "asymmetry": 0.69, "isotope": "35Cl", "quadrupole_coupling_size_MHz": 16.0, "highest_NQR_line_MHz": 8.62}}}, "structure": {"cell": {"a": 6.946, "c": 7.792}, "sites": [["Fr", "1a", 0, 0, 0], ["Bi", "1d", "1/3", "2/3", 0.5], ["Cd", "1f", "2/3", "1/3", 0.5], ["Cl", "6l", 0.3796, 0.0094, 0.6985]], "relaxed_in": "r²SCAN+rVV10", "starting_structure": "a guess, made by putting other elements into another crystal's structure, with its cell estimated from like compounds, by learned potentials and a fit to DFT's volumes"}, "ground_state": {"method": "r²SCAN+rVV10", "program": "dft", "energy_above_hull_meV_per_atom": 40, "magnetic_order": "none"}, "notes_on_the_results": {"notes": ["By Löwdin's projections, Bi's p orbital along the axis of Vzz holds 0.60 electrons, and the two across it 0.61 each on average. These counts move charge from anions to cations, so they compare only between sites with like neighbours, and to about 0.03 electron. In our tests an imbalance of under 0.2 electron followed the gradient poorly."]}, "run_times": {"this_property": ["r²SCAN+rVV10 single point with electric field gradients (9 atoms, 150 k-points, 800 eV cutoff): 76 s on 4 vCPUs (Intel Xeon).", "r²SCAN+rVV10 single point (9 atoms, 150 k-points): 47 s on 4 vCPUs (Intel Xeon).", "Together these used 8.2 vCPU-minutes."]}}